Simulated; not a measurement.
{"formula": "Ga2Hf5N3", "space_group": "R-3m", "property": "surface energy and work function", "of": {"face": "(0 1 -1 2)", "termination": "Ga, with Hf at 0.67 Å, Hf at 1.16 Å, N at 1.44 Å and HfN at 2.21 Å beneath it as cut"}, "method": {"name": "r²SCAN on a slab", "program": "dft", "known_error": "In our r²SCAN tests, work functions were 0.2 eV too low on average and up to 0.7 (37 faces of 16 crystals), and five elements' mean surface energies within 21% of measurement; compounds' are untested."}, "notes": ["The surface stress is rough: in our test on one face of a metal, it went from 0.8 to 1.9 N/m with the mesh and the thickness.", "The cut isn't flat, but goes round some atoms.", "The cut breaks 30.1 Hf–Hf (3.13 to 3.20 Å), 11.3 Hf–N (2.24 to 2.28 Å), 7.5 Ga–Ga (3.19 Å) and 7.5 Ga–Hf (2.86 to 2.88 Å) bonds per nm², for the two new faces together.", "The slab is bare and stoichiometric. A learned potential (PET-OMat) chose its cut and starting positions, from which r²SCAN relaxed it. A reconstruction may have been missed, and no other thickness was tried.", "The values leave out spin–orbit coupling."], "values": {"surface_energy_J_per_m2": 1.69, "work_function_eV": 3.43, "tensile_surface_stress_averaged_over_directions_N_per_m": 2.2, "outer_atoms_move_out_from_slab_middle_A": {"Ga": -0.32}}, "structure": {"cell": {"a": 3.19, "c": 49.683}, "sites": [["Ga", "6c", 0, 0, 0.0967], ["Hf", "3a", 0, 0, 0], ["Hf", "6c", 0, 0, 0.1922], ["Hf", "6c", 0, 0, 0.2806], ["N", "3b", 0, 0, 0.5], ["N", "6c", 0, 0, 0.3591]], "relaxed_in": "r²SCAN", "starting_structure": "a calculated one, made by putting other elements into a structure from the Materials Project or the Crystallography Open Database and relaxing it with the learned potential PET-OMat", "slab": {"atoms": 40, "thickness_A": 11.0, "surface_cell": {"a": 3.19, "b": 16.66, "gamma": 90.0}}}, "ground_state": {"method": "r²SCAN", "program": "dft", "energy_above_hull_meV_per_atom": 49, "magnetic_order": "none"}, "run_times": {"this_property": ["The learned potential PET-OMat, first guess at the structure, which DFT may not use (10 atoms): 11 s on 4 vCPUs (AMD EPYC).", "The learned potential PET-OMat, screening and relaxations of candidate slabs, 3 runs (at most 112 atoms): from 36 s (1 face) to 4.9 min (14 faces) on 16 vCPUs, summing to 6.6 min.", "r²SCAN relaxation in a fixed cell (40 atoms, 36 k-points, cell with vacuum, 6 steps): 3.2 min on 16 vCPUs (Intel Xeon).", "r²SCAN single point, 3 runs: from 2.1 min (10 atoms, 1,632 k-points) to 6.8 min (40 atoms, 68 k-points, cell with vacuum) on 4 vCPUs (Intel Xeon), summing to 11 min.", "r²SCAN relaxation in a fixed cell, 2 runs (10 atoms, 144 k-points, cell with vacuum, 3 steps): 15 to 29 s each on 4 vCPUs.", "r²SCAN relaxation in a fixed cell (40 atoms, 36 k-points, cell with vacuum, 6 steps): 89 s on 16 vCPUs (AMD EPYC).", "r²SCAN single point, 3 runs (10 atoms): from 25 s (289 k-points, cell with vacuum) to 96 s (1,156 k-points) on 4 vCPUs (Intel Xeon), summing to 2.6 min.", "r²SCAN single point (40 atoms, 68 k-points, cell with vacuum): 5.4 min on 16 vCPUs (Intel Xeon).", "Together these used 5.4 vCPU-hours.", "These runs were for 4 cuts of its faces together."]}}